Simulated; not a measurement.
{"formula": "Pd3Pt3Cu2", "space_group": "Pmmm", "property": "Bader charges", "method": {"name": "r²SCAN, with Bader's analysis of the density", "program": "our DFT code", "known_error": "In our tests on over 100 crystals, our DFT code's and VASP's mean charges of an element differed by 0.01 e in the median, and by about 0.3 e at most, in perchlorates, where our DFT code's match a calculation with all the electrons."}, "notes": ["Sites are numbered by element in the order of the structure's list, and are given only where an element's atoms differ by 0.05 e or more.", "A Bader charge is not an oxidation state: in a salt it's usually smaller, and in an alloy it also counts how the atoms share the space.", "Our own script averages the atoms' charges, and gives any maximum of the density on a bond between two like atoms of a non-metal or metalloid to those atoms.", "Electrons between the atoms, as in an electride, count as an atom's unless the density has a maximum there.", "The values leave out spin–orbit coupling."], "structure": {"cell": {"a": 3.846, "b": 3.87, "c": 7.667}, "sites": [["Pd", "1a", 0, 0, 0], ["Pd", "1c", 0, 0, 0.5], ["Pd", "1f", 0.5, 0.5, 0], ["Pt", "1h", 0.5, 0.5, 0.5], ["Pt", "2r", 0, 0.5, 0.2498], ["Cu", "2s", 0.5, 0, 0.2495]], "relaxed_in": "r²SCAN", "starting_structure": "a calculated one from the Alexandria database"}, "values": {"mean_charges_e": {"Pd": 0.0, "Pt": -0.28, "Cu": 0.42}, "charges_of_unlike_sites_e": {"Pd1": -0.02, "Pd2": 0.06, "Pd3": -0.04, "Pt1": -0.24, "Pt2": -0.3}, "mean_basin_volumes_Å3": {"Pd": 14.4, "Pt": 16.7, "Cu": 10.4}}, "ground_state": {"method": "r²SCAN", "program": "our DFT code", "energy_above_hull_meV_per_atom": 7, "magnetic_order": "none"}, "run_times": {"this_property": ["Our DFT code, r²SCAN single point with Bader charges (8 atoms, 800 k-points): 42 s on 4 vCPUs (AMD EPYC)."]}}